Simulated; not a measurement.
{"formula": "Ba2Rh6SnAs", "space_group": "R-3", "property": "optical response and colour of a metal", "method": {"name": "r²SCAN", "program": "dft", "known_error": "In our tests on 21 metals, its reflectance near 633 nm missed the measured one by 4 percentage points in the median, but by 19 to 28 in copper, TiN and AuAl₂, and in an earlier test by 38 in VN."}, "notes": ["The spectrum is that of independent particles, without local fields or spin–orbit coupling. The free electrons' damping isn't calculated, but taken as 0.1 eV. The transitions between bands are smeared by 0.1 eV, and their lifetimes, which would smooth peaks and dips, are left out.", "A reflectance is a flat surface's at normal incidence, and the colour is that of its mirror reflection in daylight. They and ε are means over polarisations. The film is free-standing and has that mean ε, and the sunlight is AM1.5G. The sphere is far smaller than the wavelength, and a value for a range is a mean over photon energy.", "The lowest plasmon is taken as the first energy at which ε₁ rises through zero with an ε₂ under 2, or under 5 if that zero is sharp. The strongest peak of energy loss can lie far higher. Over 8 eV ε₁ often grazes zero, so the plasmon can be many eV wide, and another zero could have counted. Its energy hasn't been tested against measurement."], "structure": {"cell": {"a": 6.602, "c": 16.715}, "sites": [["Ba", "6c", 0, 0, 0.3055], ["Rh", "18f", 0.0503, 0.253, 0.1337], ["Sn", "3a", 0, 0, 0], ["As", "3b", 0, 0, 0.5]], "relaxed_in": "r²SCAN", "starting_structure": "a calculated one from the Alexandria database"}, "values": {"unscreened_plasma_energy_of_free_electrons_eV": 2.51, "least_unscreened_plasma_energy_over_polarisations_eV": 1.7, "polarisation_of_plasmon_and_onset": "across c", "lowest_plasmon_eV": 10.6, "interband_onset_eV": null, "reflectance_percent": {"450 nm": 54, "550 nm": 54, "633 nm": 57, "650 nm": 58}, "permittivity_at_633_nm": {"ε1": -1.2, "ε2": 22}, "interband_ε2": {"0.5 eV": 36, "0.75 eV": 38, "1 eV": 30, "1.25 eV": 31, "1.5 eV": 28, "2 eV": 21, "3 eV": 12, "5 eV": 4.9}, "plasmonic_quality_−ε1/ε2_at_633_nm": 0.06, "colour_CIELAB": {"L*": 79, "a*": 2, "b*": 0, "C*": 2}, "sunlight_absorbed_by_an_opaque_piece_percent": 43, "daylight_through_a_10_nm_film_percent": 23, "width_of_hyperbolic_range_eV": 0.0, "absorption_of_a_small_sphere_in_water_um2_per_um3": {"400 to 700 nm": 16, "700 to 1350 nm": 4.2}, "mean_interband_ε2_from_800_to_2500_nm": 32}, "ground_state": {"method": "r²SCAN", "program": "dft", "energy_above_hull_meV_per_atom": 71, "magnetic_order": "none"}, "notes_on_the_results": {"notes": ["The free electrons' plasma energy is 2.51 eV (2.8 across c and 1.7 along c). The plasmon is given for light polarised across c, where the crystal conducts best. That polarisation's ε₁ first rises through zero at 0.60 eV, but with an ε₂ of 50 that is too damped to count as a plasmon. The lowest zero that is sharp, or has little loss, is the plasmon at 10.60 eV.", "For light polarised across c, the ε₂ of the transitions between bands is already over 1 at 0.3 eV, the lowest energy that is looked at, so no onset is given. A clear window, in which it stays under 1 just above the plasmon, is looked for only where the plasmon lies under 5 eV.", "At 633 nm, by axis, ε is −6.2 + 22i across c and 8.6 + 22i along c. Depending on the polarisation, it reflects 61% across c and 51% along c, a contrast of 10 points.", "The absorption of a small sphere of it in water has no strong, clear peak between 0.5 and 5 eV, but rises to 93 μm² per μm³ by 5 eV. The sphere's plasmon needs ε₁ near −3.5 and a small ε₂.", "From 1.37 eV to 2.76 eV, ε₁ is negative for one polarisation and positive for another, and that is the widest of several such stretches. But to count as hyperbolic it has to be larger in size than ε₂ in both, and no such range is 0.05 eV wide. Within that stretch it comes nearest at 2.00 eV, where ε is −6.1 + 20i across c and 8.0 + 21i along c."]}, "run_times": {"this_property": ["r²SCAN single point with independent-particle optics (10 atoms, 324 k-points, 178 bands, k·p interpolation between the k-points): 3.4 min on 4 vCPUs (Intel Xeon)."]}}